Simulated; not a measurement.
{"material": "amorphous La₀.₆Zn₀.₄O₁.₃ on GaN", "family": "amorphous insulators on GaN and silicon carbide", "design": {"channel": "GaN", "host": "La", "guest": "Zn", "share": 0.4, "nitrogen": 0}, "what": "one periodic stack of amorphous La₀.₆Zn₀.₄O₁.₃ and GaN(0001), with two interfaces", "formula": "Ga120La28Zn19H18N120O70", "method": "Quenched from the melt with the learned potential PET-MAD, and partly relaxed in r²SCAN with the channel's inner planes held. The barriers use this stack's line-up, HSE06 edges for the channel, and dielectric-dependent PBE0 edges for the vibrating glass. The channel is two mirrored halves, whose backs are capped with hydrogen and face each other across a gap.", "check_against_measurements": {"summary": "Barriers for holes were compared with 18 photoemission values from three groups, mostly of simple oxides on GaN. A change of insulator within one group's values was 0.63 eV off, against 1.03 eV for predicting no change, but among the metal oxides alone it was hardly better than predicting no change. Barriers for electrons failed the same check (1.6 eV off, no better than no change), and oxynitrides, the interface's own dipole and the other properties are unchecked.", "properties": {"barrier for holes": {"bar": "missed, with an error in a change of 0.63 eV, where 0.5 was allowed and predicting no change gives 1.03", "least_change_taken_as_resolved": "0.65 eV"}}, "failed": {"barrier for electrons": "an error in a change of 1.63 eV, against a bar of 0.50 and 1.60 for predicting no change"}}, "caveats": ["The hybrid's gaps of these glasses can miss those of real films by about 2 eV either way. Silica's is 9.9 eV against a measured 8.9 (Afanas'ev and Stesmans, 2000), and MgO's barriers on GaN are 2.3 eV for holes and 0.1 for electrons, against a measured 1.2 and 2.8 (Supardan and colleagues, 2019)."], "caution": "Some of these results are doubtful; see the notes after them.", "against_photoemission": "This very pair wasn't compared. In the check's La₂O₃ on GaN, the barrier for holes is 0.97 eV below one group's measured value. This design may miss by another amount.", "quench_ps": 13.8, "barriers_ev": {"electrons": 1.108, "holes": 0.288}, "r2scan_gap_at_one_k_point_ev": 2.261, "largest_force_left_ev_angstrom": 0.081, "structure_from_learned_potential": {"lattice_angstrom": [[9.567, 5.524, 0.0], [-9.567, 5.524, 0.0], [0.0, 0.0, 47.528]], "sites_fractional": [["Ga", 0.9994, 0.4991, 0.5823], ["Ga", 0.1693, 0.8324, 0.5906], ["Ga", 0.9992, 0.0004, 0.5889], ["Ga", 0.1739, 0.3326, 0.5881], ["Ga", 0.3344, 0.6654, 0.595], ["Ga", 0.3345, 0.1647, 0.5902], ["Ga", 0.5036, 0.5023, 0.5904], ["Ga", 0.6616, 0.8369, 0.5877], ["Ga", 0.4981, 0.9976, 0.5903], ["Ga", 0.6633, 0.3288, 0.5935], ["Ga", 0.8336, 0.6726, 0.588], ["Ga", 0.8296, 0.164, 0.5925], ["N", 0.1695, 0.6647, 0.5774], ["N", 0.332, 0.9978, 0.5765], ["N", 0.1677, 0.164, 0.576], ["N", 0.3361, 0.5037, 0.5774], ["N", 0.4905, 0.8284, 0.5764], ["N", 0.502, 0.3332, 0.5774], ["N", 0.6665, 0.6703, 0.5757], ["N", 0.8351, 0.0043, 0.5764], ["N", 0.6675, 0.1671, 0.5777], ["N", 0.8302, 0.4987, 0.578], ["N", 0.0041, 0.8356, 0.5761], ["N", 0.001, 0.3311, 0.5775], ["Ga", 0.1703, 0.669, 0.5353], ["Ga", 0.3335, 0.0001, 0.5357], ["Ga", 0.1673, 0.1657, 0.5352], ["Ga", 0.3347, 0.5022, 0.5361], ["Ga", 0.4977, 0.8324, 0.5357], ["Ga", 0.5003, 0.3332, 0.5362], ["Ga", 0.6659, 0.667, 0.5351], ["Ga", 0.8338, 0.0009, 0.5354], ["Ga", 0.6667, 0.1668, 0.5364], ["Ga", 0.8302, 0.499, 0.5351], ["Ga", 0.0014, 0.8342, 0.5353], ["Ga", 0.9996, 0.3304, 0.535], ["N", 0.0, 0.5, 0.5222], ["N", 0.1667, 0.8333, 0.5222], ["N", 0.0, 0.0, 0.5222], ["N", 0.1667, 0.3333, 0.5222], ["N", 0.3333, 0.6667, 0.5222], ["N", 0.3333, 0.1667, 0.5222], ["N", 0.5, 0.5, 0.5222], ["N", 0.6667, 0.8333, 0.5222], ["N", 0.5, 0.0, 0.5222], ["N", 0.6667, 0.3333, 0.5222], ["N", 0.8333, 0.6667, 0.5222], ["N", 0.8333, 0.1667, 0.5222], ["Ga", 0.0, 0.5, 0.481], ["Ga", 0.1667, 0.8333, 0.481], ["Ga", 0.0, 0.0, 0.481], ["Ga", 0.1667, 0.3333, 0.481], ["Ga", 0.3333, 0.6667, 0.481], ["Ga", 0.3333, 0.1667, 0.481], ["Ga", 0.5, 0.5, 0.481], ["Ga", 0.6667, 0.8333, 0.481], ["Ga", 0.5, 0.0, 0.481], ["Ga", 0.6667, 0.3333, 0.481], ["Ga", 0.8333, 0.6667, 0.481], ["Ga", 0.8333, 0.1667, 0.481], ["N", 0.1667, 0.6667, 0.4676], ["N", 0.3333, 1.0, 0.4676], ["N", 0.1667, 0.1667, 0.4676], ["N", 0.3333, 0.5, 0.4676], ["N", 0.5, 0.8333, 0.4676], ["N", 0.5, 0.3333, 0.4676], ["N", 0.6667, 0.6667, 0.4676], ["N", 0.8333, 1.0, 0.4676], ["N", 0.6667, 0.1667, 0.4676], ["N", 0.8333, 0.5, 0.4676], ["N", 0.0, 0.8333, 0.4676], ["N", 1.0, 0.3333, 0.4676], ["Ga", 0.1667, 0.6667, 0.4264], ["Ga", 0.3333, 1.0, 0.4264], ["Ga", 0.1667, 0.1667, 0.4264], ["Ga", 0.3333, 0.5, 0.4264], ["Ga", 0.5, 0.8333, 0.4264], ["Ga", 0.5, 0.3333, 0.4264], ["Ga", 0.6667, 0.6667, 0.4264], ["Ga", 0.8333, 1.0, 0.4264], ["Ga", 0.6667, 0.1667, 0.4264], ["Ga", 0.8333, 0.5, 0.4264], ["Ga", 0.0, 0.8333, 0.4264], ["Ga", 1.0, 0.3333, 0.4264], ["N", 0.0, 0.5, 0.4129], ["N", 0.1667, 0.8333, 0.4129], ["N", 0.0, 0.0, 0.4129], ["N", 0.1667, 0.3333, 0.4129], ["N", 0.3333, 0.6667, 0.4129], ["N", 0.3333, 0.1667, 0.4129], ["N", 0.5, 0.5, 0.4129], ["N", 0.6667, 0.8333, 0.4129], ["N", 0.5, 0.0, 0.4129], ["N", 0.6667, 0.3333, 0.4129], ["N", 0.8333, 0.6667, 0.4129], ["N", 0.8333, 0.1667, 0.4129], ["Ga", 0.0, 0.5, 0.3718], ["Ga", 0.1667, 0.8333, 0.3718], ["Ga", 0.0, 0.0, 0.3718], ["Ga", 0.1667, 0.3333, 0.3718], ["Ga", 0.3333, 0.6667, 0.3718], ["Ga", 0.3333, 0.1667, 0.3718], ["Ga", 0.5, 0.5, 0.3718], ["Ga", 0.6667, 0.8333, 0.3718], ["Ga", 0.5, 0.0, 0.3718], ["Ga", 0.6667, 0.3333, 0.3718], ["Ga", 0.8333, 0.6667, 0.3718], ["Ga", 0.8333, 0.1667, 0.3718], ["N", 0.1667, 0.6667, 0.3583], ["N", 0.3333, 1.0, 0.3583], ["N", 0.1667, 0.1667, 0.3583], ["N", 0.3333, 0.5, 0.3583], ["N", 0.5, 0.8333, 0.3583], ["N", 0.5, 0.3333, 0.3583], ["N", 0.6667, 0.6667, 0.3583], ["N", 0.8333, 1.0, 0.3583], ["N", 0.6667, 0.1667, 0.3583], ["N", 0.8333, 0.5, 0.3583], ["N", 0.0, 0.8333, 0.3583], ["N", 1.0, 0.3333, 0.3583], ["H", 0.3333, 1.0, 0.3368], ["H", 0.1667, 0.1667, 0.3368], ["H", 0.3333, 0.5, 0.3368], ["H", 0.5, 0.8333, 0.3368], ["H", 0.6667, 0.6667, 0.3368], ["H", 0.6667, 0.1667, 0.3368], ["H", 0.8333, 0.5, 0.3368], ["H", 0.0, 0.8333, 0.3368], ["H", 1.0, 0.3333, 0.3368], ["Ga", 0.9999, 0.4937, 0.9995], ["Ga", 0.1682, 0.8315, 0.9981], ["Ga", 0.0023, 0.9964, 0.0015], ["Ga", 0.1692, 0.3286, 0.9995], ["Ga", 0.3345, 0.6646, 0.0087], ["Ga", 0.3338, 0.1652, 0.0007], ["Ga", 0.5058, 0.5049, 0.9978], ["Ga", 0.6667, 0.8316, 0.0019], ["Ga", 0.498, 0.9948, 0.0011], ["Ga", 0.6688, 0.3305, 0.0001], ["Ga", 0.8336, 0.6602, 0.9987], ["Ga", 0.8375, 0.1634, 0.0003], ["N", 0.1658, 0.6641, 0.0129], ["N", 0.3314, 0.9972, 0.0137], ["N", 0.1681, 0.1644, 0.0142], ["N", 0.3357, 0.497, 0.0132], ["N", 0.4996, 0.831, 0.0156], ["N", 0.5018, 0.335, 0.0124], ["N", 0.6701, 0.6655, 0.0134], ["N", 0.8357, 0.998, 0.0143], ["N", 0.6686, 0.1624, 0.0131], ["N", 0.8358, 0.496, 0.0135], ["N", 0.001, 0.8274, 0.0129], ["N", 0.0035, 0.3305, 0.0134], ["Ga", 0.1642, 0.6667, 0.0552], ["Ga", 0.3325, 0.9995, 0.0546], ["Ga", 0.1668, 0.1662, 0.0549], ["Ga", 0.3339, 0.4971, 0.0553], ["Ga", 0.5018, 0.8351, 0.0564], ["Ga", 0.5005, 0.3338, 0.0541], ["Ga", 0.6674, 0.666, 0.0544], ["Ga", 0.8342, 0.0004, 0.055], ["Ga", 0.6674, 0.1666, 0.0545], ["Ga", 0.8335, 0.4997, 0.0544], ["Ga", 0.9998, 0.8321, 0.0542], ["Ga", 0.0004, 0.3329, 0.0545], ["N", 0.0, 0.5, 0.0681], ["N", 0.1667, 0.8333, 0.0681], ["N", 0.0, 0.0, 0.0681], ["N", 0.1667, 0.3333, 0.0681], ["N", 0.3333, 0.6667, 0.0681], ["N", 0.3333, 0.1667, 0.0681], ["N", 0.5, 0.5, 0.0681], ["N", 0.6667, 0.8333, 0.0681], ["N", 0.5, 0.0, 0.0681], ["N", 0.6667, 0.3333, 0.0681], ["N", 0.8333, 0.6667, 0.0681], ["N", 0.8333, 0.1667, 0.0681], ["Ga", 0.0, 0.5, 0.1093], ["Ga", 0.1667, 0.8333, 0.1093], ["Ga", 0.0, 0.0, 0.1093], ["Ga", 0.1667, 0.3333, 0.1093], ["Ga", 0.3333, 0.6667, 0.1093], ["Ga", 0.3333, 0.1667, 0.1093], ["Ga", 0.5, 0.5, 0.1093], ["Ga", 0.6667, 0.8333, 0.1093], ["Ga", 0.5, 0.0, 0.1093], ["Ga", 0.6667, 0.3333, 0.1093], ["Ga", 0.8333, 0.6667, 0.1093], ["Ga", 0.8333, 0.1667, 0.1093], ["N", 0.1667, 0.6667, 0.1228], ["N", 0.3333, 1.0, 0.1228], ["N", 0.1667, 0.1667, 0.1228], ["N", 0.3333, 0.5, 0.1228], ["N", 0.5, 0.8333, 0.1228], ["N", 0.5, 0.3333, 0.1228], ["N", 0.6667, 0.6667, 0.1228], ["N", 0.8333, 1.0, 0.1228], ["N", 0.6667, 0.1667, 0.1228], ["N", 0.8333, 0.5, 0.1228], ["N", 0.0, 0.8333, 0.1228], ["N", 1.0, 0.3333, 0.1228], ["Ga", 0.1667, 0.6667, 0.1639], ["Ga", 0.3333, 1.0, 0.1639], ["Ga", 0.1667, 0.1667, 0.1639], ["Ga", 0.3333, 0.5, 0.1639], ["Ga", 0.5, 0.8333, 0.1639], ["Ga", 0.5, 0.3333, 0.1639], ["Ga", 0.6667, 0.6667, 0.1639], ["Ga", 0.8333, 1.0, 0.1639], ["Ga", 0.6667, 0.1667, 0.1639], ["Ga", 0.8333, 0.5, 0.1639], ["Ga", 0.0, 0.8333, 0.1639], ["Ga", 1.0, 0.3333, 0.1639], ["N", 0.0, 0.5, 0.1774], ["N", 0.1667, 0.8333, 0.1774], ["N", 0.0, 0.0, 0.1774], ["N", 0.1667, 0.3333, 0.1774], ["N", 0.3333, 0.6667, 0.1774], ["N", 0.3333, 0.1667, 0.1774], ["N", 0.5, 0.5, 0.1774], ["N", 0.6667, 0.8333, 0.1774], ["N", 0.5, 0.0, 0.1774], ["N", 0.6667, 0.3333, 0.1774], ["N", 0.8333, 0.6667, 0.1774], ["N", 0.8333, 0.1667, 0.1774], ["Ga", 0.0, 0.5, 0.2186], ["Ga", 0.1667, 0.8333, 0.2186], ["Ga", 0.0, 0.0, 0.2186], ["Ga", 0.1667, 0.3333, 0.2186], ["Ga", 0.3333, 0.6667, 0.2186], ["Ga", 0.3333, 0.1667, 0.2186], ["Ga", 0.5, 0.5, 0.2186], ["Ga", 0.6667, 0.8333, 0.2186], ["Ga", 0.5, 0.0, 0.2186], ["Ga", 0.6667, 0.3333, 0.2186], ["Ga", 0.8333, 0.6667, 0.2186], ["Ga", 0.8333, 0.1667, 0.2186], ["N", 0.1667, 0.6667, 0.232], ["N", 0.3333, 1.0, 0.232], ["N", 0.1667, 0.1667, 0.232], ["N", 0.3333, 0.5, 0.232], ["N", 0.5, 0.8333, 0.232], ["N", 0.5, 0.3333, 0.232], ["N", 0.6667, 0.6667, 0.232], ["N", 0.8333, 1.0, 0.232], ["N", 0.6667, 0.1667, 0.232], ["N", 0.8333, 0.5, 0.232], ["N", 0.0, 0.8333, 0.232], ["N", 1.0, 0.3333, 0.232], ["H", 0.3333, 1.0, 0.2535], ["H", 0.1667, 0.1667, 0.2535], ["H", 0.3333, 0.5, 0.2535], ["H", 0.5, 0.8333, 0.2535], ["H", 0.6667, 0.6667, 0.2535], ["H", 0.6667, 0.1667, 0.2535], ["H", 0.8333, 0.5, 0.2535], ["H", 0.0, 0.8333, 0.2535], ["H", 1.0, 0.3333, 0.2535], ["O", 0.5935, 0.8965, 0.7113], ["O", 0.1083, 0.8677, 0.757], ["La", 0.3558, 0.4707, 0.6616], ["O", 0.2852, 0.4582, 0.8342], ["Zn", 0.0187, 0.3215, 0.9438], ["O", 0.2291, 0.7942, 0.7024], ["O", 0.9848, 0.1842, 0.8545], ["La", 0.2818, 0.0165, 0.8699], ["O", 0.8375, 0.6993, 0.6261], ["O", 0.1506, 0.798, 0.6289], ["Zn", 0.1601, 0.1558, 0.9428], ["O", 0.7212, 0.0644, 0.7633], ["O", 0.0097, 0.4822, 0.9608], ["O", 0.9067, 0.9371, 0.7275], ["La", 0.2343, 0.3072, 0.8699], ["O", 0.6997, 0.6227, 0.7293], ["O", 0.8663, 0.4922, 0.6883], ["Zn", 0.2235, 0.5922, 0.8383], ["O", 0.4202, 0.7358, 0.8371], ["La", 0.8669, 0.7703, 0.7678], ["La", 0.1498, 0.6776, 0.7471], ["O", 0.1739, 0.8241, 0.9587], ["O", 0.7252, 0.3501, 0.9066], ["Zn", 0.8277, 0.9732, 0.948], ["La", 0.8927, 0.3116, 0.8754], ["O", 0.1672, 0.6174, 0.7979], ["La", 0.5135, 0.6998, 0.742], ["O", 0.1789, 0.3231, 0.9608], ["O", 0.8646, 0.1996, 0.7114], ["La", 0.7654, 0.2573, 0.6739], ["O", 0.4355, 0.0969, 0.9122], ["O", 0.854, 0.1591, 0.9604], ["O", 0.2004, 0.2431, 0.7578], ["O", 0.2773, 0.1752, 0.8373], ["La", 0.1412, 0.9714, 0.7105], ["O", 0.6738, 0.3267, 0.9614], ["O", 0.4784, 0.9779, 0.9633], ["La", 0.113, 0.3008, 0.7149], ["O", 0.3536, 0.5044, 0.7135], ["O", 0.1885, 0.8866, 0.8223], ["La", 0.6941, 0.5315, 0.6595], ["O", 0.9185, 0.2988, 0.8004], ["O", 0.01, 0.8387, 0.8703], ["O", 0.4828, 0.0249, 0.8475], ["La", 0.2094, 0.6321, 0.9251], ["O", 0.0029, 0.9924, 0.9624], ["La", 0.5658, 0.6437, 0.8201], ["O", 0.991, 0.9951, 0.6292], ["O", 0.4908, 0.0005, 0.6283], ["Zn", 0.5612, 0.1851, 0.8223], ["O", 0.6688, 0.7394, 0.6725], ["Zn", 0.062, 0.695, 0.8751], ["Zn", 0.9943, 0.8387, 0.8286], ["La", 0.982, 0.809, 0.9292], ["O", 0.4769, 0.3829, 0.8846], ["O", 0.6763, 0.7986, 0.7845], ["O", 0.8467, 0.1995, 0.6312], ["Zn", 0.8476, 0.484, 0.9405], ["Zn", 0.6254, 0.3607, 0.8733], ["O", 0.6511, 0.8525, 0.9647], ["La", 0.4563, 0.3546, 0.7296], ["O", 0.4668, 0.1071, 0.7888], ["O", 0.9826, 0.9738, 0.8018], ["O", 0.6604, 0.882, 0.6246], ["La", 0.1922, 0.4035, 0.7887], ["O", 0.3455, 0.114, 0.7341], ["O", 0.6612, 0.3268, 0.6328], ["O", 0.7822, 0.833, 0.9178], ["O", 0.4401, 0.6997, 0.9131], ["La", 0.1051, 0.6474, 0.6679], ["O", 0.4959, 0.3899, 0.6836], ["La", 0.8384, 0.3018, 0.7546], ["Zn", 0.7796, 0.0098, 0.7275], ["Zn", 0.7884, 0.51, 0.7239], ["O", 0.042, 0.5401, 0.8533], ["O", 0.7109, 0.3406, 0.8406], ["O", 0.3886, 0.8136, 0.7576], ["Zn", 0.5797, 0.7026, 0.9374], ["O", 0.3268, 0.1542, 0.6289], ["La", 0.2306, 0.0818, 0.7881], ["O", 0.9698, 0.7866, 0.6811], ["La", 0.3702, 0.8658, 0.8055], ["O", 0.3263, 0.1616, 0.9615], ["La", 0.5161, 0.8664, 0.661], ["O", 0.1767, 0.1764, 0.6849], ["O", 0.5191, 0.5157, 0.6283], ["La", 0.8885, 0.9727, 0.8778], ["O", 0.2622, 0.7958, 0.8878], ["Zn", 0.4752, 0.1485, 0.6474], ["O", 0.4352, 0.5331, 0.7795], ["O", 0.0986, 0.4295, 0.6737], ["La", 0.5168, 0.8694, 0.8772], ["La", 0.816, 0.0373, 0.8066], ["O", 0.537, 0.0931, 0.6819], ["O", 0.5127, 0.526, 0.9592], ["La", 0.65, 0.1279, 0.9336], ["Zn", 0.027, 0.3077, 0.6431], ["O", 0.705, 0.8724, 0.8454], ["Zn", 0.8041, 0.7841, 0.7011], ["O", 0.1377, 0.0966, 0.9042], ["O", 0.0829, 0.4401, 0.7475], ["Zn", 0.0204, 0.8443, 0.6425], ["O", 0.9903, 0.6152, 0.9123], ["O", 0.8985, 0.5572, 0.7606], ["O", 0.3282, 0.6591, 0.6349], ["O", 0.0839, 0.3902, 0.906], ["La", 0.9172, 0.515, 0.8115], ["La", 0.5048, 0.0393, 0.733], ["Zn", 0.3309, 0.9952, 0.9448], ["O", 0.6516, 0.3084, 0.7317], ["O", 0.1856, 0.3176, 0.6269], ["O", 0.8282, 0.6678, 0.8149], ["Zn", 0.7897, 0.844, 0.6411], ["La", 0.5033, 0.3466, 0.9323], ["O", 0.746, 0.0751, 0.8947], ["Zn", 0.1676, 0.1441, 0.6456], ["O", 0.8365, 0.6407, 0.9603]]}, "structure_after_r2scan": {"lattice_angstrom": [[9.567, 5.524, 0.0], [-9.567, 5.524, 0.0], [0.0, 0.0, 47.528]], "sites_fractional": [["Ga", 0.9997, 0.5005, 0.5831], ["Ga", 0.1683, 0.8325, 0.5908], ["Ga", 0.9985, 0.0013, 0.5891], ["Ga", 0.1732, 0.3336, 0.5885], ["Ga", 0.3348, 0.6666, 0.595], ["Ga", 0.3333, 0.1649, 0.5903], ["Ga", 0.5026, 0.5026, 0.5906], ["Ga", 0.6618, 0.8381, 0.5881], ["Ga", 0.4974, 0.9983, 0.5904], ["Ga", 0.6628, 0.3296, 0.5935], ["Ga", 0.8328, 0.6734, 0.5883], ["Ga", 0.8285, 0.1646, 0.5927], ["N", 0.1697, 0.6657, 0.5772], ["N", 0.3309, 0.9981, 0.5764], ["N", 0.1671, 0.165, 0.5761], ["N", 0.3354, 0.5041, 0.5773], ["N", 0.4911, 0.8297, 0.5763], ["N", 0.5011, 0.3334, 0.5773], ["N", 0.6657, 0.6711, 0.5757], ["N", 0.8348, 0.0054, 0.5763], ["N", 0.6669, 0.1679, 0.5776], ["N", 0.8302, 0.4998, 0.5779], ["N", 0.0036, 0.8365, 0.5761], ["N", 0.0005, 0.332, 0.5774], ["Ga", 0.1703, 0.669, 0.5356], ["Ga", 0.3333, 0.0001, 0.5359], ["Ga", 0.1672, 0.1659, 0.5354], ["Ga", 0.3347, 0.5023, 0.5364], ["Ga", 0.4978, 0.8325, 0.536], ["Ga", 0.5002, 0.3333, 0.5365], ["Ga", 0.6656, 0.6672, 0.5354], ["Ga", 0.8337, 0.0011, 0.5357], ["Ga", 0.6666, 0.1668, 0.5366], ["Ga", 0.8302, 0.4991, 0.5355], ["Ga", 0.0014, 0.8345, 0.5356], ["Ga", 0.9996, 0.3307, 0.5354], ["N", 0.0, 0.5, 0.5222], ["N", 0.1667, 0.8333, 0.5222], ["N", 0.0, 0.0, 0.5222], ["N", 0.1667, 0.3333, 0.5222], ["N", 0.3333, 0.6667, 0.5222], ["N", 0.3333, 0.1667, 0.5222], ["N", 0.5, 0.5, 0.5222], ["N", 0.6667, 0.8333, 0.5222], ["N", 0.5, 0.0, 0.5222], ["N", 0.6667, 0.3333, 0.5222], ["N", 0.8333, 0.6667, 0.5222], ["N", 0.8333, 0.1667, 0.5222], ["Ga", 0.0, 0.5, 0.481], ["Ga", 0.1667, 0.8333, 0.481], ["Ga", 0.0, 0.0, 0.481], ["Ga", 0.1667, 0.3333, 0.481], ["Ga", 0.3333, 0.6667, 0.481], ["Ga", 0.3333, 0.1667, 0.481], ["Ga", 0.5, 0.5, 0.481], ["Ga", 0.6667, 0.8333, 0.481], ["Ga", 0.5, 0.0, 0.481], ["Ga", 0.6667, 0.3333, 0.481], ["Ga", 0.8333, 0.6667, 0.481], ["Ga", 0.8333, 0.1667, 0.481], ["N", 0.1667, 0.6667, 0.4676], ["N", 0.3333, 1.0, 0.4676], ["N", 0.1667, 0.1667, 0.4676], ["N", 0.3333, 0.5, 0.4676], ["N", 0.5, 0.8333, 0.4676], ["N", 0.5, 0.3333, 0.4676], ["N", 0.6667, 0.6667, 0.4676], ["N", 0.8333, 1.0, 0.4676], ["N", 0.6667, 0.1667, 0.4676], ["N", 0.8333, 0.5, 0.4676], ["N", 0.0, 0.8333, 0.4676], ["N", 1.0, 0.3333, 0.4676], ["Ga", 0.1667, 0.6667, 0.4264], ["Ga", 0.3333, 1.0, 0.4264], ["Ga", 0.1667, 0.1667, 0.4264], ["Ga", 0.3333, 0.5, 0.4264], ["Ga", 0.5, 0.8333, 0.4264], ["Ga", 0.5, 0.3333, 0.4264], ["Ga", 0.6667, 0.6667, 0.4264], ["Ga", 0.8333, 1.0, 0.4264], ["Ga", 0.6667, 0.1667, 0.4264], ["Ga", 0.8333, 0.5, 0.4264], ["Ga", 0.0, 0.8333, 0.4264], ["Ga", 1.0, 0.3333, 0.4264], ["N", 0.0, 0.5, 0.4129], ["N", 0.1667, 0.8333, 0.4129], ["N", 0.0, 0.0, 0.4129], ["N", 0.1667, 0.3333, 0.4129], ["N", 0.3333, 0.6667, 0.4129], ["N", 0.3333, 0.1667, 0.4129], ["N", 0.5, 0.5, 0.4129], ["N", 0.6667, 0.8333, 0.4129], ["N", 0.5, 0.0, 0.4129], ["N", 0.6667, 0.3333, 0.4129], ["N", 0.8333, 0.6667, 0.4129], ["N", 0.8333, 0.1667, 0.4129], ["Ga", 0.0, 0.5, 0.3718], ["Ga", 0.1667, 0.8333, 0.3718], ["Ga", 0.0, 0.0, 0.3718], ["Ga", 0.1667, 0.3333, 0.3718], ["Ga", 0.3333, 0.6667, 0.3718], ["Ga", 0.3333, 0.1667, 0.3718], ["Ga", 0.5, 0.5, 0.3718], ["Ga", 0.6667, 0.8333, 0.3718], ["Ga", 0.5, 0.0, 0.3718], ["Ga", 0.6667, 0.3333, 0.3718], ["Ga", 0.8333, 0.6667, 0.3718], ["Ga", 0.8333, 0.1667, 0.3718], ["N", 0.1667, 0.6667, 0.3583], ["N", 0.3333, 1.0, 0.3583], ["N", 0.1667, 0.1667, 0.3583], ["N", 0.3333, 0.5, 0.3583], ["N", 0.5, 0.8333, 0.3583], ["N", 0.5, 0.3333, 0.3583], ["N", 0.6667, 0.6667, 0.3583], ["N", 0.8333, 1.0, 0.3583], ["N", 0.6667, 0.1667, 0.3583], ["N", 0.8333, 0.5, 0.3583], ["N", 0.0, 0.8333, 0.3583], ["N", 1.0, 0.3333, 0.3583], ["H", 0.3333, 1.0, 0.3368], ["H", 0.1667, 0.1667, 0.3368], ["H", 0.3333, 0.5, 0.3368], ["H", 0.5, 0.8333, 0.3368], ["H", 0.6667, 0.6667, 0.3368], ["H", 0.6667, 0.1667, 0.3368], ["H", 0.8333, 0.5, 0.3368], ["H", 0.0, 0.8333, 0.3368], ["H", 1.0, 0.3333, 0.3368], ["Ga", 0.9989, 0.4953, 0.9992], ["Ga", 0.1674, 0.8335, 0.9978], ["Ga", 0.0014, 0.9978, 0.0012], ["Ga", 0.1681, 0.3298, 0.9994], ["Ga", 0.3343, 0.6663, 0.0079], ["Ga", 0.3331, 0.167, 0.0004], ["Ga", 0.5054, 0.5071, 0.9975], ["Ga", 0.6662, 0.8332, 0.0017], ["Ga", 0.497, 0.996, 0.0007], ["Ga", 0.668, 0.3326, 0.0], ["Ga", 0.833, 0.6621, 0.9986], ["Ga", 0.8368, 0.165, 0.9999], ["N", 0.1655, 0.6659, 0.0129], ["N", 0.3309, 0.9988, 0.0137], ["N", 0.1672, 0.1655, 0.0142], ["N", 0.3351, 0.4986, 0.0132], ["N", 0.4992, 0.8326, 0.0156], ["N", 0.501, 0.3368, 0.0125], ["N", 0.6697, 0.6672, 0.0134], ["N", 0.8354, 0.9999, 0.0142], ["N", 0.668, 0.1639, 0.013], ["N", 0.8353, 0.4978, 0.0136], ["N", 0.0008, 0.8294, 0.0129], ["N", 0.0026, 0.3319, 0.0135], ["Ga", 0.1641, 0.6669, 0.0549], ["Ga", 0.3323, 0.9998, 0.0543], ["Ga", 0.1667, 0.1663, 0.0547], ["Ga", 0.3338, 0.4975, 0.055], ["Ga", 0.5016, 0.8352, 0.0561], ["Ga", 0.5003, 0.3341, 0.0538], ["Ga", 0.6674, 0.6662, 0.0542], ["Ga", 0.8342, 0.0007, 0.0548], ["Ga", 0.6674, 0.1668, 0.0542], ["Ga", 0.8334, 0.5, 0.0543], ["Ga", 0.9998, 0.8323, 0.054], ["Ga", 0.0002, 0.333, 0.0543], ["N", 0.0, 0.5, 0.0681], ["N", 0.1667, 0.8333, 0.0681], ["N", 0.0, 0.0, 0.0681], ["N", 0.1667, 0.3333, 0.0681], ["N", 0.3333, 0.6667, 0.0681], ["N", 0.3333, 0.1667, 0.0681], ["N", 0.5, 0.5, 0.0681], ["N", 0.6667, 0.8333, 0.0681], ["N", 0.5, 0.0, 0.0681], ["N", 0.6667, 0.3333, 0.0681], ["N", 0.8333, 0.6667, 0.0681], ["N", 0.8333, 0.1667, 0.0681], ["Ga", 0.0, 0.5, 0.1093], ["Ga", 0.1667, 0.8333, 0.1093], ["Ga", 0.0, 0.0, 0.1093], ["Ga", 0.1667, 0.3333, 0.1093], ["Ga", 0.3333, 0.6667, 0.1093], ["Ga", 0.3333, 0.1667, 0.1093], ["Ga", 0.5, 0.5, 0.1093], ["Ga", 0.6667, 0.8333, 0.1093], ["Ga", 0.5, 0.0, 0.1093], ["Ga", 0.6667, 0.3333, 0.1093], ["Ga", 0.8333, 0.6667, 0.1093], ["Ga", 0.8333, 0.1667, 0.1093], ["N", 0.1667, 0.6667, 0.1228], ["N", 0.3333, 1.0, 0.1228], ["N", 0.1667, 0.1667, 0.1228], ["N", 0.3333, 0.5, 0.1228], ["N", 0.5, 0.8333, 0.1228], ["N", 0.5, 0.3333, 0.1228], ["N", 0.6667, 0.6667, 0.1228], ["N", 0.8333, 1.0, 0.1228], ["N", 0.6667, 0.1667, 0.1228], ["N", 0.8333, 0.5, 0.1228], ["N", 0.0, 0.8333, 0.1228], ["N", 1.0, 0.3333, 0.1228], ["Ga", 0.1667, 0.6667, 0.1639], ["Ga", 0.3333, 1.0, 0.1639], ["Ga", 0.1667, 0.1667, 0.1639], ["Ga", 0.3333, 0.5, 0.1639], ["Ga", 0.5, 0.8333, 0.1639], ["Ga", 0.5, 0.3333, 0.1639], ["Ga", 0.6667, 0.6667, 0.1639], ["Ga", 0.8333, 1.0, 0.1639], ["Ga", 0.6667, 0.1667, 0.1639], ["Ga", 0.8333, 0.5, 0.1639], ["Ga", 0.0, 0.8333, 0.1639], ["Ga", 1.0, 0.3333, 0.1639], ["N", 0.0, 0.5, 0.1774], ["N", 0.1667, 0.8333, 0.1774], ["N", 0.0, 0.0, 0.1774], ["N", 0.1667, 0.3333, 0.1774], ["N", 0.3333, 0.6667, 0.1774], ["N", 0.3333, 0.1667, 0.1774], ["N", 0.5, 0.5, 0.1774], ["N", 0.6667, 0.8333, 0.1774], ["N", 0.5, 0.0, 0.1774], ["N", 0.6667, 0.3333, 0.1774], ["N", 0.8333, 0.6667, 0.1774], ["N", 0.8333, 0.1667, 0.1774], ["Ga", 0.0, 0.5, 0.2186], ["Ga", 0.1667, 0.8333, 0.2186], ["Ga", 0.0, 0.0, 0.2186], ["Ga", 0.1667, 0.3333, 0.2186], ["Ga", 0.3333, 0.6667, 0.2186], ["Ga", 0.3333, 0.1667, 0.2186], ["Ga", 0.5, 0.5, 0.2186], ["Ga", 0.6667, 0.8333, 0.2186], ["Ga", 0.5, 0.0, 0.2186], ["Ga", 0.6667, 0.3333, 0.2186], ["Ga", 0.8333, 0.6667, 0.2186], ["Ga", 0.8333, 0.1667, 0.2186], ["N", 0.1667, 0.6667, 0.232], ["N", 0.3333, 1.0, 0.232], ["N", 0.1667, 0.1667, 0.232], ["N", 0.3333, 0.5, 0.232], ["N", 0.5, 0.8333, 0.232], ["N", 0.5, 0.3333, 0.232], ["N", 0.6667, 0.6667, 0.232], ["N", 0.8333, 1.0, 0.232], ["N", 0.6667, 0.1667, 0.232], ["N", 0.8333, 0.5, 0.232], ["N", 0.0, 0.8333, 0.232], ["N", 1.0, 0.3333, 0.232], ["H", 0.3333, 1.0, 0.2535], ["H", 0.1667, 0.1667, 0.2535], ["H", 0.3333, 0.5, 0.2535], ["H", 0.5, 0.8333, 0.2535], ["H", 0.6667, 0.6667, 0.2535], ["H", 0.6667, 0.1667, 0.2535], ["H", 0.8333, 0.5, 0.2535], ["H", 0.0, 0.8333, 0.2535], ["H", 1.0, 0.3333, 0.2535], ["O", 0.5869, 0.8979, 0.7108], ["O", 0.1021, 0.8726, 0.7576], ["La", 0.3538, 0.4769, 0.6624], ["O", 0.2891, 0.4693, 0.835], ["Zn", 0.0176, 0.3253, 0.9436], ["O", 0.2238, 0.8018, 0.7029], ["O", 0.9814, 0.1943, 0.8551], ["La", 0.2757, 0.0224, 0.87], ["O", 0.835, 0.7024, 0.626], ["O", 0.1434, 0.7932, 0.6287], ["Zn", 0.1571, 0.1579, 0.9428], ["O", 0.7109, 0.0676, 0.7632], ["O", 0.0075, 0.4852, 0.9607], ["O", 0.8989, 0.9403, 0.7278], ["La", 0.2285, 0.3154, 0.8704], ["O", 0.6931, 0.6265, 0.7292], ["O", 0.8615, 0.4977, 0.6883], ["Zn", 0.2237, 0.6012, 0.8393], ["O", 0.4184, 0.7456, 0.837], ["La", 0.8603, 0.774, 0.7682], ["La", 0.1434, 0.6818, 0.7483], ["O", 0.1708, 0.8266, 0.9585], ["O", 0.7174, 0.3536, 0.9068], ["Zn", 0.8249, 0.9759, 0.9475], ["La", 0.8897, 0.3204, 0.8758], ["O", 0.1639, 0.6219, 0.7984], ["La", 0.5076, 0.7034, 0.7428], ["O", 0.1756, 0.3243, 0.9609], ["O", 0.8596, 0.2017, 0.7117], ["La", 0.7637, 0.2619, 0.6748], ["O", 0.4331, 0.0977, 0.912], ["O", 0.8524, 0.1619, 0.9602], ["O", 0.1891, 0.2451, 0.7585], ["O", 0.266, 0.1774, 0.8377], ["La", 0.1332, 0.9764, 0.7113], ["O", 0.6722, 0.3309, 0.9615], ["O", 0.4747, 0.9787, 0.9632], ["La", 0.1083, 0.3044, 0.716], ["O", 0.3503, 0.5091, 0.7132], ["O", 0.1799, 0.8888, 0.8228], ["La", 0.69, 0.5343, 0.6599], ["O", 0.9121, 0.3039, 0.8006], ["O", 0.0021, 0.8411, 0.871], ["O", 0.4795, 0.0338, 0.8475], ["La", 0.2076, 0.6392, 0.9246], ["O", 0.9999, 0.9945, 0.9623], ["La", 0.5612, 0.6478, 0.82], ["O", 0.9897, 0.9972, 0.629], ["O", 0.4871, 0.0027, 0.628], ["Zn", 0.5573, 0.1937, 0.8222], ["O", 0.6632, 0.7403, 0.6723], ["Zn", 0.0554, 0.6986, 0.8748], ["Zn", 0.9859, 0.8418, 0.8292], ["La", 0.9783, 0.8113, 0.9286], ["O", 0.4688, 0.3817, 0.8852], ["O", 0.6686, 0.803, 0.7843], ["O", 0.8461, 0.2053, 0.631], ["Zn", 0.8451, 0.4876, 0.9405], ["Zn", 0.6193, 0.3643, 0.8731], ["O", 0.6496, 0.855, 0.9648], ["La", 0.4535, 0.3609, 0.73], ["O", 0.4593, 0.1141, 0.789], ["O", 0.974, 0.9767, 0.8025], ["O", 0.6627, 0.8878, 0.6246], ["La", 0.185, 0.4078, 0.7898], ["O", 0.3402, 0.1211, 0.7333], ["O", 0.6603, 0.331, 0.6325], ["O", 0.778, 0.8356, 0.9176], ["O", 0.4363, 0.7048, 0.9131], ["La", 0.1001, 0.6519, 0.6692], ["O", 0.4908, 0.3904, 0.6833], ["La", 0.8314, 0.3056, 0.7551], ["Zn", 0.7715, 0.0127, 0.728], ["Zn", 0.7845, 0.5157, 0.7243], ["O", 0.0405, 0.5445, 0.8537], ["O", 0.708, 0.3476, 0.8408], ["O", 0.3831, 0.818, 0.758], ["Zn", 0.578, 0.7072, 0.9369], ["O", 0.3228, 0.1523, 0.6287], ["La", 0.2219, 0.0865, 0.7888], ["O", 0.9638, 0.7917, 0.681], ["La", 0.3646, 0.8723, 0.8057], ["O", 0.3242, 0.1638, 0.9614], ["La", 0.5143, 0.8699, 0.6612], ["O", 0.1707, 0.1811, 0.6848], ["O", 0.5157, 0.5162, 0.6283], ["La", 0.8857, 0.9812, 0.8777], ["O", 0.2553, 0.7996, 0.8877], ["Zn", 0.4748, 0.1533, 0.6474], ["O", 0.43, 0.5322, 0.7793], ["O", 0.0938, 0.4336, 0.6738], ["La", 0.5144, 0.8778, 0.8769], ["La", 0.8074, 0.0411, 0.8065], ["O", 0.5353, 0.0957, 0.6813], ["O", 0.5114, 0.5296, 0.9591], ["La", 0.6478, 0.133, 0.9335], ["Zn", 0.0257, 0.3103, 0.6437], ["O", 0.7013, 0.8803, 0.8456], ["Zn", 0.7974, 0.7882, 0.7015], ["O", 0.1342, 0.1008, 0.9041], ["O", 0.077, 0.4441, 0.7479], ["Zn", 0.0186, 0.8465, 0.6427], ["O", 0.9834, 0.6158, 0.9118], ["O", 0.8911, 0.561, 0.7611], ["O", 0.3301, 0.6632, 0.6345], ["O", 0.0849, 0.396, 0.9061], ["La", 0.9132, 0.522, 0.8124], ["La", 0.495, 0.0401, 0.7326], ["Zn", 0.3281, 0.9971, 0.9445], ["O", 0.6484, 0.3127, 0.7304], ["O", 0.1838, 0.32, 0.627], ["O", 0.8189, 0.6709, 0.8153], ["Zn", 0.7884, 0.8463, 0.6419], ["La", 0.5005, 0.3495, 0.932], ["O", 0.7433, 0.0817, 0.8951], ["Zn", 0.1661, 0.147, 0.646], ["O", 0.8359, 0.645, 0.9605]]}, "definitions": "The barrier for holes is the channel's valence edge less the insulator's, and that for electrons is the insulator's conduction edge less the channel's. By our own rule, the glass's valence edge passes over one filled level for every 20 anions, which in oxides usually puts it 0.2 to 0.7 eV under the highest, and with nitrogen can put it further. Its conduction edge passes over up to as many empty levels that are spread over fewer than ten atoms.", "notes_on_the_results": {"known_limit": "Against 12 measured cases on GaN and SiC, ten of this method's conduction edges were within about 0.8 eV, as often high as low. MgO's was about 3 eV too low, and that of an oxide of Al and Ti 1.5 eV too high. So a change in the barrier for electrons between insulators was no better than predicting none. "}, "run_times": ["r²SCAN and HSE06 on the channel's crystal (4 atoms): 11 s on 16 vCPUs (Intel Xeon).", "melt, quench and vibrations of the glass with PET-MAD, 6 runs (108 atoms): 960 to 1,277 s each on 4 vCPUs (Intel Xeon).", "r²SCAN relaxation of the glass in the DFT code, 6 runs (108 atoms): 142 to 634 s each on 16 vCPUs (AMD EPYC).", "levels of the glass in the DFT code, once with HSE06 and twice with dielectric-dependent PBE0, 6 runs (108 atoms): 348 to 656 s each on 16 vCPUs (AMD EPYC, Intel Xeon).", "melt and quench of the insulator on the channel with PET-MAD, 10 runs (285 atoms): 551 to 1,093 s each on 16 vCPUs (Intel Xeon).", "r²SCAN relaxation of the stack in the DFT code, 10 runs (375 atoms): 330 to 702 s each on 16 vCPUs (AMD EPYC, Intel Xeon)."]}